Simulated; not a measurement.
{"formula": "C26H16N8O4", "space_group": "P-1", "property": "electric field gradients and quadrupole couplings", "method": {"name": "r²SCAN+rVV10", "program": "dft", "known_error": "In our tests on 74 crystals, 83 quadrupole couplings of various elements lay typically 10% from the measured ones, and within 25% four times in five, though small ones can be far off."}, "notes": ["The gradients are for atoms at rest. Vzz is the tensor's principal value of largest size. A coupling is the size of eQVzz/h, for the isotope's tabulated quadrupole moment Q (Stone, IAEA, INDC(NDS)-0833, 2021). A site's number counts its element's sites in the structure's order.", "Our tests had no ²H, and no ¹⁴N in a molecule. Where water or a CH₃, NH₃ or NH₄ group turns, a measured coupling is an average, and can be far smaller."], "caution": "The crystal's structure or ground state is in some doubt; see the notes after the results.", "values": {"sites": {"C1": {"Vzz_1e21_V_per_m2": 2.67, "asymmetry": 0.26}, "C2": {"Vzz_1e21_V_per_m2": -2.8, "asymmetry": 0.57}, "C3": {"Vzz_1e21_V_per_m2": 1.54, "asymmetry": 0.6}, "C4": {"Vzz_1e21_V_per_m2": -2.29, "asymmetry": 0.77}, "C5": {"Vzz_1e21_V_per_m2": 3.73, "asymmetry": 0.14}, "C6": {"Vzz_1e21_V_per_m2": 1.55, "asymmetry": 0.6}, "C7": {"Vzz_1e21_V_per_m2": -3.13, "asymmetry": 0.01}, "C8": {"Vzz_1e21_V_per_m2": -2.77, "asymmetry": 0.51}, "C9": {"Vzz_1e21_V_per_m2": 2.55, "asymmetry": 0.3}, "C10": {"Vzz_1e21_V_per_m2": -3.09, "asymmetry": 0.06}, "C11": {"Vzz_1e21_V_per_m2": 2.04, "asymmetry": 0.15}, "C12": {"Vzz_1e21_V_per_m2": -2.24, "asymmetry": 0.76}, "C13": {"Vzz_1e21_V_per_m2": 2.14, "asymmetry": 0.17}, "H1": {"Vzz_1e21_V_per_m2": 2.89, "asymmetry": 0.05, "isotope": "2H", "quadrupole_coupling_size_MHz": 0.2, "highest_NQR_line_MHz": 0.152}, "H2": {"Vzz_1e21_V_per_m2": 3.05, "asymmetry": 0.17, "isotope": "2H", "quadrupole_coupling_size_MHz": 0.211, "highest_NQR_line_MHz": 0.167}, "H3": {"Vzz_1e21_V_per_m2": 2.83, "asymmetry": 0.07, "isotope": "2H", "quadrupole_coupling_size_MHz": 0.195, "highest_NQR_line_MHz": 0.15}, "H4": {"Vzz_1e21_V_per_m2": 3.15, "asymmetry": 0.17, "isotope": "2H", "quadrupole_coupling_size_MHz": 0.218, "highest_NQR_line_MHz": 0.173}, "H5": {"Vzz_1e21_V_per_m2": 3.88, "asymmetry": 0.1, "isotope": "2H", "quadrupole_coupling_size_MHz": 0.268, "highest_NQR_line_MHz": 0.208}, "H6": {"Vzz_1e21_V_per_m2": 2.91, "asymmetry": 0.08, "isotope": "2H", "quadrupole_coupling_size_MHz": 0.201, "highest_NQR_line_MHz": 0.155}, "H7": {"Vzz_1e21_V_per_m2": 2.9, "asymmetry": 0.07, "isotope": "2H", "quadrupole_coupling_size_MHz": 0.2, "highest_NQR_line_MHz": 0.154}, "H8": {"Vzz_1e21_V_per_m2": 2.88, "asymmetry": 0.07, "isotope": "2H", "quadrupole_coupling_size_MHz": 0.199, "highest_NQR_line_MHz": 0.153}, "O1": {"Vzz_1e21_V_per_m2": 14.3, "asymmetry": 0.67, "isotope": "17O", "quadrupole_coupling_size_MHz": 8.88, "highest_NQR_line_MHz": 2.48}, "O2": {"Vzz_1e21_V_per_m2": 14.5, "asymmetry": 0.71, "isotope": "17O", "quadrupole_coupling_size_MHz": 8.98, "highest_NQR_line_MHz": 2.49}, "N1": {"Vzz_1e21_V_per_m2": -7.42, "asymmetry": 0.33, "Vzz_axis": "at 63° to its shortest bond (to C)", "isotope": "14N", "quadrupole_coupling_size_MHz": 3.67, "highest_NQR_line_MHz": 3.06}, "N2": {"Vzz_1e21_V_per_m2": -7.31, "asymmetry": 0.25, "Vzz_axis": "at 89° to the line to its nearest atom, an H", "isotope": "14N", "quadrupole_coupling_size_MHz": 3.61, "highest_NQR_line_MHz": 2.94}, "N3": {"Vzz_1e21_V_per_m2": -7.43, "asymmetry": 0.35, "Vzz_axis": "at 64° to its shortest bond (to C)", "isotope": "14N", "quadrupole_coupling_size_MHz": 3.67, "highest_NQR_line_MHz": 3.08}, "N4": {"Vzz_1e21_V_per_m2": -8.04, "asymmetry": 0.09, "Vzz_axis": "at 58° to its shortest bond (to C)", "isotope": "14N", "quadrupole_coupling_size_MHz": 3.97, "highest_NQR_line_MHz": 3.07}}}, "structure": {"cell": {"a": 4.58, "b": 8.926, "c": 12.251, "alpha": 91.7, "beta": 98.7, "gamma": 89.97}, "sites": [["C", "2i", 0.0098, 0.2001, 0.2081], ["C", "2i", 0.0407, 0.2786, 0.9258], ["C", "2i", 0.0254, 0.7013, 0.2623], ["C", "2i", 0.1176, 0.2744, 0.1231], ["C", "2i", 0.1256, 0.2355, 0.3164], ["C", "2i", 0.1266, 0.7751, 0.1773], ["C", "2i", 0.1477, 0.7257, 0.3718], ["C", "2i", 0.2096, 0.3994, 0.7851], ["C", "2i", 0.3454, 0.343, 0.3368], ["C", "2i", 0.3544, 0.8791, 0.1968], ["C", "2i", 0.3746, 0.833, 0.3933], ["C", "2i", 0.442, 0.4126, 0.2474], ["C", "2i", 0.4753, 0.9079, 0.3078], ["H", "2i", 0.0443, 0.1825, 0.3844], ["H", "2i", 0.1046, 0.419, 0.5843], ["H", "2i", 0.1636, 0.8821, 0.8149], ["H", "2i", 0.3324, 0.9101, 0.0446], ["H", "2i", 0.4043, 0.4284, 0.9542], ["H", "2i", 0.3479, 0.0105, 0.6731], ["H", "2i", 0.4459, 0.3769, 0.4194], ["H", "2i", 0.4754, 0.8564, 0.478], ["O", "2i", 0.0522, 0.6494, 0.4529], ["O", "2i", 0.4543, 0.9481, 0.1133], ["N", "2i", 0.0175, 0.7695, 0.9814], ["N", "2i", 0.243, 0.3821, 0.8989], ["N", "2i", 0.3376, 0.4824, 0.7219], ["N", "2i", 0.331, 0.3803, 0.141]], "relaxed_in": "r²SCAN+rVV10", "starting_structure": "a measured one from the Crystallography Open Database"}, "ground_state": {"method": "r²SCAN+rVV10", "program": "dft", "energy_above_hull_meV_per_atom": 222, "magnetic_order": "none"}, "notes_on_the_results": {"notes": ["By Löwdin's projections, N1's p orbital along the axis of Vzz holds 1.58 electrons, and the two across it 1.20 each on average; N3's p orbital along the axis of Vzz holds 1.58 electrons, and the two across it 1.20 each on average; N4's p orbital along the axis of Vzz holds 1.60 electrons, and the two across it 1.19 each on average. These counts move charge from anions to cations, so they compare only between sites with like neighbours, and to about 0.03 electron. In our tests such counts followed large changes of a gradient, but not always those of about 10%.", "The remaining notes are on the crystal's structure and ground state.", "Its volume ends 5% smaller than in the measured structure from which it began. The calculation leaves out thermal and zero-point expansion.", "In our tests on crystals of molecules, so narrow a gap in r²SCAN+rVV10 was typically 25 to 40% narrower than HSE06's, which may itself be too narrow."]}, "run_times": {"this_property": ["r²SCAN+rVV10 single point with electric field gradients (54 atoms, 96 k-points): 25 s on 16 vCPUs (AMD EPYC).", "r²SCAN+rVV10 single point (54 atoms, 96 k-points): 37 s on 16 vCPUs (AMD EPYC).", "Together these used 17 vCPU-minutes."]}}